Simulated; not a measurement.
{"formula": "K2PtTe2", "space_group": "Immm", "property": "Seebeck coefficient against doping and temperature", "of": {"carriers": "holes"}, "method": {"name": "Boltzmann equation at a constant relaxation time, on r²SCAN's bands with spin–orbit coupling and without rVV10", "program": "The DFT code and BoltzTraP2 26.3.1", "known_error": "In our tests on 18 doped crystals with gaps under 1 eV in r²SCAN, it missed 76 measured coefficients by 24 μV/K in the median, and nine in ten by under 100."}, "notes": ["BoltzTraP2 interpolated the bands from 532 k-points that symmetry leaves distinct, and misses further points near the edges by about 1 meV.", "Each mass is that of one parabolic band with as many holes and the same conductivity or Seebeck coefficient. Those are of the holes alone, and count the undoped crystal's own among them.", "While one sign of carrier conducts, the coefficient depends on how the relaxation time changes with energy, and not on its length. The second set of values has scattering in proportion to the density of states, which in doped crystals missed measurements by more, nearly always falling short, and sometimes had the wrong sign.", "Doping only moves the Fermi level in the static crystal's bands, which is crude at 10²¹ per cm³. Phonon drag and polarons are left out, and whether the crystal can be so doped or so heated isn't calculated.", "The remaining notes are on the crystal's structure and ground state.", "Without spin–orbit coupling, a narrow gap in r²SCAN+rVV10 of a compound of Sb, Te, Hg or Tl can be too wide as well as too narrow."], "caution": "Some of these results are doubtful; see the notes after them.", "structure": {"cell": {"a": 3.968, "b": 7.862, "c": 10.181}, "sites": [["K", "4i", 0, 0, 0.2946], ["Pt", "2b", 0, 0.5, 0.5], ["Te", "4g", 0, 0.2234, 0]], "relaxed_in": "r²SCAN+rVV10", "starting_structure": "a calculated one from the Materials Project"}, "values": {"net_doping_per_cm3": [1e+18, 1e+19, 1e+20, 1e+21], "seebeck_coefficient_microvolt_per_K": {"300 K": [659, 462, 280, 142], "600 K": [775, 581, 384, 194], "900 K": [-108, 564, 418, 220]}, "seebeck_coefficient_with_scattering_by_density_of_states_microvolt_per_K": {"300 K": [549, 352, 168, 83], "600 K": [678, 491, 299, 148], "900 K": [-495, 387, 369, 192]}, "seebeck_coefficient_by_axis_microvolt_per_K": {"a": {"300 K": [728, 531, 344, 165], "600 K": [804, 609, 410, 207], "900 K": [-52, 583, 431, 229]}, "b": {"300 K": [621, 424, 238, 107], "600 K": [739, 545, 350, 172], "900 K": [-235, 523, 397, 206]}, "c": {"300 K": [586, 389, 204, 92], "600 K": [709, 511, 317, 146], "900 K": [634, 561, 368, 178]}}, "conductivity_over_relaxation_time_1e18_per_ohm_m_s": {"300 K": [0.016, 0.16, 1.6, 17], "600 K": [0.016, 0.16, 1.6, 16], "900 K": [0.061, 0.16, 1.6, 15]}, "conductivity_over_relaxation_time_by_axis_1e18_per_ohm_m_s": {"a": {"300 K": [0.018, 0.18, 2.0, 32], "600 K": [0.029, 0.29, 2.9, 32], "900 K": [0.11, 0.32, 3.0, 31]}, "b": {"300 K": [0.023, 0.23, 2.2, 17], "600 K": [0.017, 0.17, 1.7, 15], "900 K": [0.07, 0.15, 1.4, 13]}, "c": {"300 K": [0.0054, 0.054, 0.48, 2.7], "600 K": [0.003, 0.03, 0.29, 2.2], "900 K": [0.0038, 0.022, 0.21, 1.8]}}, "undoped_seebeck_coefficient_microvolt_per_K": {"600 K": -538, "900 K": -371}, "undoped_seebeck_coefficient_with_scattering_by_density_of_states_microvolt_per_K": {"600 K": -800, "900 K": -580}, "undoped_seebeck_coefficient_by_axis_microvolt_per_K": {"a": {"600 K": -518, "900 K": -333}, "b": {"600 K": -613, "900 K": -451}, "c": {"600 K": 707, "900 K": 553}}, "undoped_conductivity_over_relaxation_time_1e18_per_ohm_m_s": {"600 K": 0.0017, "900 K": 0.074}, "undoped_conductivity_over_relaxation_time_by_axis_1e18_per_ohm_m_s": {"a": {"600 K": 0.0029, "900 K": 0.13}, "b": {"600 K": 0.0021, "900 K": 0.09}, "c": {"600 K": 8e-05, "900 K": 0.0025}}, "undoped_carriers_of_each_sign_per_cm3": {"600 K": 2.2e+16, "900 K": 9.8e+17}, "fermi_level_below_the_valence_band_top_eV": {"300 K": [-0.12, -0.06, 0.01, 0.1], "600 K": [-0.31, -0.19, -0.07, 0.07], "900 K": [-0.49, -0.35, -0.17, 0.03]}, "conductivity_mass_in_electron_masses": {"300 K": [1.8, 1.8, 1.8, 1.7], "600 K": [1.7, 1.7, 1.7, 1.7], "900 K": [1.8, 1.8, 1.8, 1.8]}, "seebeck_mass_in_electron_masses": {"300 K": [3.6, 3.6, 4.0, 5.6], "600 K": [4.6, 4.6, 4.6, 4.5], "900 K": [4.0, 4.0, 4.0, 3.8]}, "highest_power_factor_over_relaxation_time_1e10_W_per_m_K2_s": {"300 K": 34, "600 K": 62, "900 K": 75}, "doping_at_that_power_factor_per_cm3": {"300 K": 1e+21, "600 K": 1e+21, "900 K": 1e+21}, "seebeck_coefficient_at_that_power_factor_microvolt_per_K": {"300 K": 142, "600 K": 194, "900 K": 220}, "gap_of_these_bands_eV": 0.98}, "ground_state": {"method": "r²SCAN+rVV10", "program": "dft", "energy_above_hull_meV_per_atom": 0, "magnetic_order": "none"}, "notes_on_the_results": {"notes": ["The undoped crystal's own electrons and holes change the coefficient by 10 μV/K or more up to 10¹⁹ per cm³ at 900 K, and the second set's often at heavier doping and lower temperature too. Those values, of which some even have their sign reversed, hang on the gap, and on giving electrons and holes the same relaxation time. r²SCAN usually makes a gap too narrow. HSE06 gives these bands a gap of 1.39 eV.", "The bands have a gap of 0.98 eV, against a gap of 1.02 eV without spin–orbit coupling.", "Within 0.3 eV of their top, the valence bands have maxima at the zone-boundary point k = (0, 0, 1) (one valley), at the zone-boundary point k = (0.5, 0.5, 0.5) (2 valleys, 0.09 eV lower) and at a point near k = (0, 0, 0.44) (2 valleys, 0.15 eV lower). Here k is in the reciprocal axes of the conventional cell. Valleys with a barrier of under 15 meV between them count as one.", "The undoped values hang on the gap, and the coefficient above all on the assumption that electrons and holes have the same relaxation time. At 600 K they hold only for a perfect crystal, since a real one's defects can outnumber so few carriers. At 300 K the gap is too wide for the sums to give them.", "The values without an axis are for grains of all orientations side by side. It can conduct under 5% as well along c as it does at best, so the coefficient there is of little use, and a few carriers of the other sign can set it.", "The highest power factor is sought among the dopings of 10¹⁷ to 10²¹ per cm³ that give the coefficient the carriers' own sign, and leave the Fermi level within 0.5 eV of the gap. At 300, 600 and 900 K it is still rising at one of those limits."]}, "run_times": {"this_property": ["r²SCAN single point, 2 runs (5 atoms): 5 s (72 k-points) and 13 s (288 k-points) on 4 vCPUs (Intel Xeon).", "r²SCAN single point with band energies, 3 runs (5 atoms, 72 k-points): from 3 s (bands at 20 k-points) to 17 s (bands at 78 k-points) on 4 vCPUs, summing to 26 s.", "r²SCAN+SOC single point with band energies, 3 runs (5 atoms, 72 k-points): from 10 s (bands at 54 k-points) to 25 s (bands at 260 k-points) on 16 vCPUs (AMD EPYC), summing to 50 s.", "BoltzTraP2, band interpolation and Boltzmann transport (5 atoms, 4 bands, 532 irreducible k-points): 4 s on 4 vCPUs (Intel Xeon).", "BoltzTraP2, band interpolation and search for valleys (5 atoms, 4 bands, 532 irreducible k-points): 4 s on 4 vCPUs (Intel Xeon).", "Together these used 17 vCPU-minutes."]}}